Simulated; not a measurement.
{"formula": "La2YMgCo", "space_group": "P4/mmm", "property": "orbital make-up of the electronic states", "method": {"name": "r²SCAN, with Löwdin's projections of the states", "program": "our DFT code", "known_error": "In our tests on 61 crystals, our DFT code and VASP agreed within 0.05 eV on a centre and 1 point on a share nine times in ten, but another choice of orbitals often changes a share by 10 to 60% of itself, and typically moves a centre by 0.1 eV, or by 0.3 for an early metal's d and 0.7 for a metal's p."}, "notes": ["Our DFT code projects the states on free atoms' orbitals, made orthogonal by Löwdin's method, and our own script averages over energy, so counts and shares are approximate.", "A shell's centre is the mean energy of the middle 80% of its filled states, over all its element's atoms, and its marks are the means around their 10% and 90% points. Its count includes its share of the bonds, so a formally empty shell has one too.", "Energies are from the Fermi level, and states are counted down to −12 eV, or −17 for La 5d and Y 4d. A shell may have gaps between its marks, so its centre is a mean and needn't be a level. Weight in a distant band can pull a mark far out, and the centre too.", "Densities of states are of both spins, and are converged to about 5%, except beside narrow peaks and in dips. Those at the Fermi level are averaged over about 0.1 eV, so beside a steep edge they take in its tail.", "The rest of the states lies in shells that aren't named, such as most elements' outer s, or in no orbital, as between the atoms. Most metals' empty p shells aren't projected on, so their neighbours' counts and shares take in part of that weight.", "The d shells of La and Y are wide enough to take in part of the neighbours' states, so their weight in the filled states and at the Fermi level can be too high.", "The f shell of La is empty in the free atom, so its count is mixed in from other states, and its weight in the filled states and at the Fermi level depends much on the projection.", "The remaining notes are on the crystal's structure and ground state.", "r²SCAN puts the magnetic metals Cr, Fe and Co too low in energy beside many of their compounds, so one that has been made can seem unstable, most of all where that element is among its competing phases."], "structure": {"cell": {"a": 5.191, "c": 5.597}, "sites": [["La", "2e", 0, 0.5, 0.5], ["Y", "1a", 0, 0, 0], ["Mg", "1c", 0.5, 0.5, 0], ["Co", "1b", 0, 0, 0.5]], "relaxed_in": "r²SCAN", "starting_structure": "a calculated one from the Alexandria database"}, "values": {"filled_shells": {"La 5d": {"electrons_per_atom": 2.5, "centre_eV": -1.65, "lower_mark_eV": -3.0, "upper_mark_eV": -0.2}, "La 4f": {"electrons_per_atom": 0.2, "centre_eV": -1.32, "lower_mark_eV": -2.4, "upper_mark_eV": -0.1}, "Y 4d": {"electrons_per_atom": 1.9, "centre_eV": -1.28, "lower_mark_eV": -2.8, "upper_mark_eV": -0.1}, "Co 3d": {"electrons_per_atom": 7.9, "centre_eV": -2.12, "lower_mark_eV": -2.7, "upper_mark_eV": -1.3}}, "states_at_the_fermi_level_per_eV_per_atom": 1.4, "mean_states_per_eV_per_atom_in_ranges_from_the_fermi_level": {"−1.5 to 0 eV": 0.89, "−0.3 to 0 eV": 1.03, "0 to 0.3 eV": 1.32, "0 to 1.5 eV": 1.07}, "shares_at_the_fermi_level_percent": {"La 5d": 44, "Y 4d": 24, "La 4f": 6, "Co 3d": 5, "the rest": 21}, "states_at_the_fermi_level_per_eV_per_atom_of_its_element": {"La 5d": 1.55, "La 4f": 0.2, "Y 4d": 1.67, "Co 3d": 0.36}}, "ground_state": {"method": "r²SCAN", "program": "our DFT code", "energy_above_hull_meV_per_atom": 81, "magnetic_order": "none"}, "notes_on_the_results": {"notes": ["Within 1.5 eV of the Fermi level the density of states, per eV and atom and averaged over about 0.1 eV, is highest (1.54) at the upper end of that range. Within 1.5 eV of the Fermi level it is lowest (0.71) at +1.05 eV."]}, "run_times": {"this_property": ["Our DFT code, r²SCAN single point with density of states (5 atoms, 7×7×7 k-mesh, 2,028-point k-mesh for the density of states): 29 s on 4 vCPUs (AMD EPYC)."]}}